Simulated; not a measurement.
{"formula": "P4N3Cl11", "space_group": "R3", "property": "effective masses", "method": {"name": "r²SCAN+rVV10 without spin–orbit coupling or phonons, as the bare bands' conductivity masses, averaged over each edge's carriers at 300 K", "program": "The DFT code and BoltzTraP2 26.3.1"}, "notes": ["A carrier's mass is the harmonic mean over directions.", "The distance to the next band is the least at one k-point, among the states within 0.1 eV of the edge.", "A density-of-states mass gives the effective density of states at 300 K, and can lie under the conductivity mass where a band isn't parabolic.", "Coordinates of k are in the reciprocal axes of the conventional cell.", "The remaining notes are on the crystal's structure and ground state.", "In a crystal of molecules, the gap in r²SCAN+rVV10 was typically 35 to 45% narrower than by G₀W₀ in our tests."], "caution": "Some of these results are doubtful; see the notes after them.", "structure": {"cell": {"a": 10.598, "c": 14.17}, "sites": [["P", "3a", 0, 0, 0], ["P", "9b", 0.021, 0.5441, 0.6849], ["N", "9b", 0.0536, 0.1616, 0.0362], ["Cl", "3a", 0, 0, 0.6249], ["Cl", "3a", 0, 0, 0.857], ["Cl", "9b", 0.0169, 0.729, 0.6714], ["Cl", "9b", 0.1751, 0.4106, 0.9012], ["Cl", "9b", 0.2153, 0.4466, 0.123]], "relaxed_in": "r²SCAN+rVV10", "starting_structure": "a measured one from the Crystallography Open Database"}, "values": {"electron_mass_mₑ": 4.4, "electron_masses_by_direction_mₑ": {"in the ab plane": 5.2, "along c": 3.3}, "electron_density_of_states_mass_mₑ": 3.0, "effective_density_of_conduction_states_at_300_K_per_cm3": 1.3e+20, "conduction_bottom_at": "Γ", "distance_to_the_next_conduction_band_eV": 0.13, "hole_mass_mₑ": 18, "hole_masses_by_direction_mₑ": {"in the ab plane": 24, "along c": 12}, "hole_density_of_states_mass_mₑ": 16, "effective_density_of_valence_states_at_300_K_per_cm3": 1.6e+21, "valence_top_at": "Γ", "distance_to_the_next_valence_band_eV": 0.0}, "ground_state": {"method": "r²SCAN+rVV10", "program": "dft", "energy_above_hull_meV_per_atom": 18, "magnetic_order": "none"}, "notes_on_the_results": {"notes": ["With spin–orbit coupling the valence top is at a point near k = (0.46, −0.42, 0.75), so the holes' masses may differ from these."], "on_the_method": {"known_error": "We have no test on crystals of molecules or on bands as narrow as its electrons' and holes', whose masses depend strongly on the functional, and whose real carriers often hop as small polarons."}}, "run_times": {"this_property": ["r²SCAN+rVV10 single point with band energies, 5 runs (18 atoms, 3×3×3 k-mesh): from 18 s (bands at 22 k-points) to 69 s (bands at 320 k-points) on 16 vCPUs (Intel Xeon), summing to 3.2 min.", "BoltzTraP2, band interpolation and Boltzmann transport (18 atoms, 6 bands, 226 irreducible k-points): 5 s on 4 vCPUs (AMD EPYC).", "Together these used 52 vCPU-minutes."]}}